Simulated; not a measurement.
{"formula": "Rb3FeO3", "space_group": "C2/m", "property": "band gap and magnetic moments under pressure", "method": {"name": "r²SCAN+U (U = 2.5 eV on Fe), from cells of slightly less and more volume with the shape and atoms relaxed, at 0 K", "program": "dft", "known_error": "In our tests of r²SCAN on nine mostly stiff crystals without moments, the gap's dE/d ln V was on average 1.0 eV from the measured one and its dE/dP 7 meV per GPa, though a soft crystal's error per GPa can be many times that, and those tests say nothing of a magnet's slopes."}, "notes": ["The remaining notes are on the crystal's structure and ground state.", "In our tests on oxides, the gap in r²SCAN with a U missed measured ones by 0.5 eV on average, and was about as often too wide as too narrow.", "r²SCAN+U can choose the wrong magnetic order, or give one to a crystal that really has none."], "structure": {"cell": {"a": 7.442, "b": 11.499, "c": 6.794, "beta": 103.62}, "sites": [["Rb", "4g", 0, 0.1899, 0], ["Rb", "4h", 0, 0.2632, 0.5], ["Rb", "4i", 0.3725, 0, 0.1524], ["Fe", "4i", 0.1643, 0, 0.6449], ["O", "4i", 0.0965, 0, 0.3481], ["O", "8j", 0.2144, 0.3672, 0.2351]], "relaxed_in": "r²SCAN+U (U = 2.5 eV on Fe)", "starting_structure": "a calculated one from the Materials Project"}, "values": {"gap_slope_with_pressure_meV_per_GPa": 65.1, "gap_slope_with_log_volume_eV": -2.5, "least_direct_gap_slope_with_log_volume_eV": -2.5, "log_moment_slope_with_log_volume": 0.04, "hydrostatic_bulk_modulus_GPa": 38.4}, "ground_state": {"method": "r²SCAN+U", "program": "dft", "energy_above_hull_meV_per_atom": 0, "band_gap_eV": 2.62, "magnetic_order": "antiferromagnetic"}, "notes_on_the_results": {"notes": ["With 2% less and more volume (steps of 0.02 in ln V), and the shape and atoms relaxed, in the same magnetic order, the pressure changes by +0.81 and −0.73 GPa, which is a bulk modulus of 38.4 GPa. Each 1% of volume changes a by 0.19%, b by 0.47% and c by 0.34%, and the angles too.", "The r²SCAN+U gap changes by +47 meV when squeezed and by −53 meV when stretched, so dE/d ln V is −2.50 eV and dE/dP is 65.1 meV per GPa.", "The gap stays direct, so the least direct gap has nearly the same slope.", "The integral of the spin density's size, which is 0.68 μB per atom, changes by −0.08% when squeezed and by +0.07% when stretched, so d ln m/d ln V is 0.04."]}, "run_times": {"this_property": ["r²SCAN+U relaxation in a fixed cell, 9 runs (14 atoms, 150 k-points, spin-polarised): from 30 s (1 step) to 62 s (4 steps) on 16 vCPUs (AMD EPYC), summing to 7.0 min.", "r²SCAN+U single point with band energies, 3 runs (14 atoms, 150 k-points, bands at 44 k-points, spin-polarised): 31 to 37 s each on 16 vCPUs (AMD EPYC), summing to 1.7 min.", "Together these used 2.3 vCPU-hours."]}}